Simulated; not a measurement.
{"what": "Modifying a surface, as before an etch: N replaced by O, on bare cubic TaN(100)", "coverage": "8 exchanges in the cell, which is 10.4 per nm², or 1 for each (1×1) cell of the unreconstructed face", "series": "The coverage changes, through 1, 2, 4, 6 and 8 in the cell.", "method": "Plane-wave PAW DFT in our DFT code, with a smooth cutoff centred on 570 eV, a shifted 4×4 mesh, a dipole correction, and Gaussian smearing of 0.2 eV, extrapolated to zero. Slabs and gases were relaxed in r²SCAN+rVV10. RPBE and rev-vdW-DF2 are single points on the r²SCAN+rVV10 structures and lattice, and of those only rev-vdW-DF2 has dispersion. The cell keeps the untreated lattice, so a modified layer can be strained. Energies have no zero-point, thermal or spin–orbit terms, and none is a barrier. Each slab's energy had a search for lower electronic states, spin-polarised ones included. Each gas is the lowest of a few shapes, in each functional's own lowest spin, which needn't be the measured ground state.", "starting_surface": "Ta₃₂N₃₂, over 77.0 Å². The slab was cut from the bulk crystal, with 4 atomic layers. The lowest 2 are held at the bulk's places.", "search": "Basin hopping with short anneals, on the learned potentials PET-MAD-XS and PET-MAD-S (1.6), which have no spin, tried 19,133 structures, with the added atoms on the surface, in its bonds and beneath it. From the lowest, 200 more were tried on another learned potential. The lowest structures at a lower coverage (repeated at other sites) and at a neighbouring coverage (after a further search) were also tried here, first on a learned potential. The surface's own atoms could move, but none was added or lost beyond the exchange, which fixes only the net composition. A structure didn't count if a molecule had come off, if two like added atoms had bonded, if one lay among the held atoms, or if it stood over 6 Å above the starting top. DFT calculated 17 of them and relaxed 1, with PET-MAD-S choosing the optimiser's steps. DFT ranked them without spin, apart from the few that had a search for lower states, and then tried 15 of the others again with spin. The lowest in this cell needn't be the real surface's form, nor one that it can reach.", "known_errors": "This surface's values haven't been checked against measurements. On elemental metals, r²SCAN+rVV10 overbound 14 measured adatoms by a mean 12% of their bonds (0.41 eV), and RPBE erred by 5%. Against nine measured enthalpies of reactions among main-group gases, the bare electronic energies were off by a mean 2% (0.16 eV) in r²SCAN+rVV10, 8% in RPBE, 5% in rev-vdW-DF2 and 2% in HSE06. Against four of tungsten's fluorides, which also lack spin–orbit coupling, r²SCAN+rVV10 overbound by a mean 7% (0.9 eV). Removal energies haven't been checked against measurements, and aren't etch rates. They can jump by several eV between coverages, with how well the hole heals. Of about 1,600 whose remaining atoms another calculation also reached, a fifth were over 10% lower with the rest in its lowest known form. RPBE's removal energies can be far below the others'. In one test each on Si, TiN and HfO₂, relaxing the slabs in RPBE at its own volume raised them by 1, 5 and 19% (up to 0.65 eV), which closed under a fifth of that difference. A second search, twice as hard and from another seed, ended over 0.05 eV a cell above or below the first in 3 of 78 plain overlayers, and in 33 of 76 rebuilt layers. Those 33 differed by a median 3% of the mean reaction energy (0.04 eV), and four by over 10%. On the same structures and one k-point, VASP differed from our DFT code by a mean 0.7% in both 173 reaction energies (0.01 eV) and 100 removal energies (0.03 eV). Lower structures can still have been missed. A rebuilt layer's shift of levels depends on the structure that its search ended in, which all the methods share. In 76 such layers a second search moved it by a mean 22% (0.24 eV) in r²SCAN+rVV10, and by up to 2 eV, with a change of sign. It moved 78 plain overlayers' shifts by a mean 4%, and seven of those by 0.05 to 0.5 eV. We relaxed four structures on this face again in r²SCAN+rVV10, on a slab with two more free layers. That lowered their mean reaction energies by 1 to 6% (0.06 to 0.30 eV), and moved their changes of the work function by at most 8%. The thicker slab needn't be converged either.", "doubts": ["Some of these results are doubtful; see the notes after them."], "lowest_structure_in_r²SCAN+rVV10": "Back bonds broken in the cell, besides those of the atoms that were exchanged: 8. Added atoms that lie beneath a neighbour: 0. Atoms other than H, N, O, S and halogens that lie over 1.2 Å from the starting places that they best match: 4 Ta (up to 1.8 Å). New bonds among the surface's own atoms: 4 Ta–N and 2 Ta–Ta.", "reaction_energies_eV (negative is downhill)": [{"reaction": "N(surface) + H₂O(g) + 1/2 H₂(g) → O(surface) + NH₃(g)", "mean_from_the_starting_surface": {"r²SCAN+rVV10": -1.24, "RPBE": -1.3, "rev-vdW-DF2": -0.96}, "methods_on_its_sign": "they agree", "mean_from_6_to_8_in_the_cell": {"r²SCAN+rVV10": -1.46, "RPBE": -1.27, "rev-vdW-DF2": -1.34}}, {"reaction": "N(surface) + 1/2 O₂(g) → O(surface) + 1/2 N₂(g)", "mean_from_the_starting_surface": {"r²SCAN+rVV10": -2.72, "RPBE": -2.86, "rev-vdW-DF2": -2.55}, "methods_on_its_sign": "they agree"}], "taking_off_an_atom": {"about": "The energy to take one atom of the surface into the gas, alone or with ligands from within 5 Å. PET-MAD-S ranked up to 12 unlike atoms that have enough within that reach, mostly with only their own and the nearest others, and DFT relaxed what the easiest of those left behind. That had no further search, so each value is an upper bound on its reaction's energy in this cell. A lone atom was taken from a modified site. Bonds and moves are net changes, since a like atom can drop into the hole. Only these products were tried.", "from_this_surface": [{"leaves_as": "Ta(g)", "its_unpaired_electrons_in_r²SCAN+rVV10": 3, "energy_eV": {"r²SCAN+rVV10": 11.51, "RPBE": 9.92, "rev-vdW-DF2": 11.23}, "methods_on_the_sign": "they agree", "bonds_cut": {"Ta–N": 3, "Ta–O": 2}, "atoms_tried": 2, "largest_move_of_the_rest_Å": 0.33, "doubts": ["Some of these results are doubtful; see the notes after them."], "notes_on_the_results": {"doubts": ["It's magnetic in r²SCAN+rVV10 (1.9 μB over all atoms) but hardly or not at all in RPBE, so that may be r²SCAN's known excess of magnetism."]}}, {"leaves_as": "TaO₂(g)", "its_unpaired_electrons_in_r²SCAN+rVV10": 1, "energy_eV": {"r²SCAN+rVV10": 9.96, "RPBE": 7.4, "rev-vdW-DF2": 9.07}, "methods_on_the_sign": "they agree", "bonds_cut": {"Ta–N": 3, "Ta–O": 3}, "its_ligands": "It had 2 of its 2 ligands already.", "atoms_tried": 2, "largest_move_of_the_rest_Å": 0.36, "doubts": ["Some of these results are doubtful; see the notes after them."], "notes_on_the_results": {"doubts": ["It's magnetic in r²SCAN+rVV10 (1.8 μB over all atoms) but hardly or not at all in RPBE, so that may be r²SCAN's known excess of magnetism.", "In r²SCAN+rVV10 the program warned of: unconfirmed state.", "In RPBE the program warned of: unconfirmed state.", "In rev-vdW-DF2 the program warned of: unconfirmed state."]}}, {"leaves_as": "NO(g)", "its_unpaired_electrons_in_r²SCAN+rVV10": 1, "energy_eV": {"r²SCAN+rVV10": 9.65, "RPBE": 8.0, "rev-vdW-DF2": 9.13}, "methods_on_the_sign": "they agree", "bonds_cut": {"Ta–N": 5, "Ta–O": 2}, "its_ligands": "It had none of its 1 ligand, and took 1 from other atoms.", "atoms_tried": 2, "largest_move_of_the_rest_Å": 0.34, "doubts": ["Some of these results are doubtful; see the notes after them."], "notes_on_the_results": {"doubts": ["It's magnetic in r²SCAN+rVV10 (1.7 μB over all atoms) but hardly or not at all in RPBE, so that may be r²SCAN's known excess of magnetism."]}}], "from_the_starting_surface": [{"leaves_as": "Ta(g)", "its_unpaired_electrons_in_r²SCAN+rVV10": 3, "energy_eV": {"r²SCAN+rVV10": 9.05, "RPBE": 7.91, "rev-vdW-DF2": 9.18}, "methods_on_the_sign": "they agree", "bonds_cut": {"Ta–N": 5}, "atoms_tried": 1, "largest_move_of_the_rest_Å": 0.29}]}, "the_modified_layer": {"about": "All in r²SCAN+rVV10, as means over each group. For the surface's own atoms, two numbers are the values before and after the modification. Bonds are judged by distance. A back bond joins two of the starting surface's atoms, other than H and terminal groups, and counts as broken once it's 25% longer or another atom has gone into it. ICOHP (more negative for a stronger covalent bond, and not a bond energy) and the bond order ICOBI come from our DFT code's own, still provisional projection, and compare only between bonds of the same elements. Bader's charges are left out where their basins are in doubt. Löwdin's depend on the projection, and show only trends.", "added_atoms": [{"atoms": "4 O, bonded to 3 Ta", "height_over_those_Å": 0.88, "Bader_charge_e": -1.26, "Löwdin_charge_e": -0.7, "O–Ta": {"length_Å": 2.084, "range_Å": [2.07, 2.12], "ICOHP_eV": -4.49, "ICOBI": 0.54}}, {"atoms": "4 O, bonded to 2 Ta", "height_over_those_Å": 1.11, "Bader_charge_e": -1.17, "Löwdin_charge_e": -0.61, "O–Ta": {"length_Å": 1.933, "ICOHP_eV": -6.89, "ICOBI": 0.88}}], "lowest_and_highest_added_atom_over_the_starting_top_Å": [0.87, 1.56], "mean_distance_to_the_nearest_like_added_atom_Å": {"O": 2.92}, "the_surface's_atoms": [{"atoms": "4 Ta, bonded to 2 O of the added atoms", "rise_Å": 0.11, "Bader_charge_e": [1.9, 2.02], "change_of_Löwdin_charge_e": 0.23, "back_bonds_an_atom": {"before": 5.0, "kept": 3.0, "broken": 1.0, "lost_in_the_exchange": 1.0}, "kept_back_bonds": {"to": "N", "length_Å": [2.219, 2.154], "ICOHP_eV": [-3.92, -4.35], "ICOBI": [0.539, 0.595]}}, {"atoms": "4 Ta, bonded to 3 O of the added atoms", "rise_Å": 0.79, "Bader_charge_e": [1.9, 2.78], "change_of_Löwdin_charge_e": 0.63, "back_bonds_an_atom": {"before": 5.0, "kept": 3.0, "broken": 1.0, "lost_in_the_exchange": 1.0}, "kept_back_bonds": {"to": "N", "length_Å": [2.22, 2.156], "ICOHP_eV": [-3.91, -4.64], "ICOBI": [0.538, 0.625]}}], "broken_back_bonds_in_the_cell": 8, "the_cell's_net_and_summed_absolute_moments_μB": {"after": [1.78, 1.9], "note": "1.7 of that last sum lies on the held atoms at the slab's back, and not in the modified layer."}}, "levels_eV": {"work_function_before_and_after": {"r²SCAN+rVV10": [3.12, 5.17], "RPBE": [2.94, 4.91], "rev-vdW-DF2": [3.52, 5.35]}, "its_change": {"RPBE": 1.96, "rev-vdW-DF2": 1.83}}, "other_structures": {"others_that_r²SCAN+rVV10_relaxed_to_within_0.01_to_0.2_eV_a_cell": 0}, "structure": {"about": "Relaxed in r²SCAN+rVV10, in Cartesian Å, and without its 32 deepest atoms.", "cell": [[8.774, 0.0, 0.0], [0.0, 8.774, 0.0], [0.0, 0.0, 26.0]], "added": ["O 2.36 2.36 10.34", "O 6.75 6.75 10.34", "O 4.56 0.17 10.34", "O 0.17 4.56 10.34", "O 2.94 5.14 9.66", "O 7.33 0.75 9.66", "O 5.14 2.94 9.66", "O 0.75 7.33 9.66"], "others": ["Ta 8.06 5.87 9.23", "Ta 3.67 1.48 9.23", "Ta 1.48 3.67 9.22", "Ta 5.87 8.06 9.22", "Ta 6.80 2.41 8.55", "Ta 2.41 6.80 8.55", "Ta 4.61 4.61 8.55", "Ta 0.22 0.22 8.55", "N 6.76 4.57 8.41", "N 2.38 0.18 8.41", "N 4.57 6.76 8.41", "N 0.18 2.38 8.41", "N 0.98 5.36 7.87", "N 5.36 0.98 7.87", "N 3.17 3.17 7.87", "N 7.56 7.56 7.87", "Ta 0.08 6.66 6.36", "Ta 4.47 2.28 6.36", "Ta 2.28 4.47 6.36", "Ta 6.66 0.08 6.36", "Ta 6.48 4.28 6.31", "Ta 2.09 8.67 6.31", "Ta 8.67 2.09 6.31", "Ta 4.28 6.48 6.31"]}, "notes_on_the_results": {"doubts": ["It's magnetic in r²SCAN+rVV10 (1.9 μB over all atoms) but hardly or not at all in rev-vdW-DF2, so that may be r²SCAN's known excess of magnetism."]}, "run_times": ["r²SCAN+rVV10 relaxation of the starting surface in our DFT code, with other functionals' single points (64 atoms): 1,971 s on 16 vCPUs (AMD EPYC).", "r²SCAN+rVV10 relaxations of a gas in our DFT code, with other functionals' single points, 8 runs (1 to 4 atoms): 29 to 800 s each on 8 vCPUs (AMD EPYC).", "relaxations with the treatment undone, on the learned potential PET-MAD-S (1.6): 43 s on 32 vCPUs (Intel Xeon 6975P-C).", "r²SCAN+rVV10 relaxations of the surfaces that products leave behind, in our DFT code, with other functionals' single points, 2 runs (61 to 63 atoms): 1,240 to 10,643 s each on 32 vCPUs (AMD EPYC).", "basin hopping on the learned potentials PET-MAD-XS and PET-MAD-S (1.6), 3 runs (64 atoms): 1,072 to 1,179 s each on 16 vCPUs (AMD EPYC, Intel Xeon).", "random changes to structures, with no calculation: 10 s on 4 vCPUs (AMD EPYC).", "relaxations with a learned potential, and not DFT, 3 runs (64 atoms): 1 to 23 s each on one shared H100.", "r²SCAN+rVV10 relaxations of a coverage's candidates in our DFT code, with other functionals' single points, 2 runs (64 atoms): 3,940 to 7,903 s each on 32 vCPUs (AMD EPYC, Intel Xeon)."]}